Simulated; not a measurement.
{"formula": "Ba6Fe8S15", "space_group": "I4/m", "property": "phonon spectrum", "method": {"name": "harmonic phonons by finite displacements in r²SCAN", "program": "The DFT code for the forces and phonopy 4.13 for the interpolation, with our own scripts for the force constants and sums", "known_error": "In our tests of r²SCAN on magnetic insulators, mostly with a U, the highest optical frequency at Γ, without any longitudinal shift, was typically 1% from the measured one and at worst 35% (17 crystals), and the entropy, which lacks the spins' part, up to 22% too low (4)."}, "notes": ["The force constants are from frozen waves at 4 distinct wavevectors, on a superlattice that is at least 19 Å across.", "The LO–TO splitting is from Born charges and ε∞ found by perturbation theory with PBEsol+U, on the crystal as relaxed in PBEsol+U, with a U of 3.5 eV on Fe, so the longitudinal modes and the highest frequency are less sure than the rest.", "The optical frequencies at Γ are without the shift of the longitudinal modes.", "The sums over the modes are given whether or not the crystal survives to each temperature, and leave out anharmonicity, thermal expansion and the spins' part.", "An instability between the calculated wavevectors could be missed, as could a weak one to a uniform strain.", "The Debye temperature is that of a Debye spectrum with the same mean frequency, and can lie far from the usual one, which rests on the sound waves.", "The dispersion's lines are in the reciprocal axes of the conventional cell, and run from Γ up to the wave that doubles the primitive cell. A point with * is interpolated, which is least sure for the lowest branches, and can make a real mode imaginary. At ζ = 0 the longitudinal modes have their shift for that direction.", "Wavevectors q are in the reciprocal axes of the conventional cell.", "The remaining notes are on the crystal's structure and ground state.", "r²SCAN's large moments can open a gap in a chalcogenide or pnictide of Fe, Co or Ni that is really a metal, as FeSe is, though a real gap may also be over twice as wide.", "r²SCAN can choose the wrong magnetic order, or give one to a crystal that really has none."], "caution": "Some of these results are doubtful; see the notes after them.", "structure": {"cell": {"a": 11.55, "c": 10.15}, "sites": [["Ba", "4e", 0, 0, 0.3044], ["Ba", "8h", 0.1266, 0.2516, 0], ["Fe", "16i", 0.0636, 0.3452, 0.3703], ["S", "2a", 0, 0, 0], ["S", "4c", 0, 0.5, 0], ["S", "8h", 0.3065, 0.6105, 0], ["S", "16i", 0.078, 0.7233, 0.2304]], "relaxed_in": "r²SCAN", "starting_structure": "a measured one from the Crystallography Open Database"}, "values": {"has_imaginary_modes": false, "highest_frequency_cm-1": 404, "optical_frequencies_at_gamma_cm-1": [53, 53, 56, 65, 65, 65, 65, 66, 67, 71, 71, 72, 82, 83, 84, 94, 94, 94, 94, 95, 95, 97, 101, 102, 104, 104, 116, 116, 116, 119, 119, 119, 122, 126, 142, 142, 147, 147, 150, 150, 151, 158, 158, 169, 169, 171, 171, 190, 196, 196, 200, 204, 204, 204, 210, 217, 250, 254, 263, 263, 266, 266, 272, 285, 285, 287, 289, 295, 296, 296, 312, 317, 317, 318, 318, 319, 324, 336, 369, 369, 378, 385, 385, 387], "highest_longitudinal_frequency_at_gamma_cm-1": 404, "frequencies_at_zone_boundary_cm-1": {"q = (0, 0, 1)": [41, 41, 47, 47, 51, 51, 57, 61, 61, 68, 68, 68, 76, 77, 77, 81, 87, 89, 89, 89, 94, 94, 95, 101, 102, 105, 105, 106, 106, 110, 110, 110, 112, 112, 114, 125, 130, 131, 143, 150, 150, 152, 154, 154, 160, 166, 167, 167, 169, 169, 192, 198, 198, 200, 202, 202, 204, 209, 216, 248, 257, 263, 263, 273, 273, 278, 278, 279, 284, 288, 298, 300, 302, 312, 315, 315, 320, 322, 323, 323, 335, 367, 367, 384, 384, 387, 395], "q = (1/2, 0, 1/2)": [42, 45, 46, 47, 52, 54, 59, 59, 62, 64, 68, 68, 72, 75, 77, 82, 82, 85, 86, 87, 91, 95, 95, 96, 101, 102, 103, 104, 108, 111, 113, 117, 117, 118, 120, 122, 135, 137, 138, 140, 144, 147, 153, 159, 159, 161, 166, 169, 171, 175, 194, 195, 196, 200, 200, 203, 204, 204, 220, 262, 262, 263, 264, 266, 270, 274, 275, 284, 284, 296, 298, 298, 299, 314, 314, 316, 319, 323, 326, 331, 332, 368, 369, 383, 383, 384, 389], "q = (1/2, 1/2, 0)": [43, 43, 47, 48, 54, 56, 58, 59, 65, 67, 69, 69, 71, 74, 77, 80, 82, 83, 85, 87, 91, 96, 97, 97, 98, 101, 103, 105, 109, 111, 112, 113, 116, 117, 124, 126, 130, 131, 142, 144, 150, 150, 152, 153, 157, 163, 167, 171, 176, 179, 192, 193, 195, 201, 201, 203, 208, 214, 216, 248, 255, 264, 265, 266, 274, 276, 278, 285, 286, 288, 296, 299, 299, 313, 313, 315, 321, 321, 324, 325, 335, 367, 372, 381, 383, 389, 389]}, "dispersion_cm-1": {"(ζ, 0, 0)": {"ζ = 0": [0, 0, 0, 53, 53, 56, 65, 65, 65, 65, 66, 67, 71, 72, 72, 82, 83, 84, 94, 95, 95, 95, 95, 97, 101, 102, 103, 104, 110, 116, 116, 119, 119, 119, 119, 122, 127, 142, 142, 147, 147, 150, 151, 152, 158, 158, 169, 171, 171, 178, 190, 196, 197, 200, 204, 204, 206, 210, 217, 250, 254, 263, 263, 266, 272, 282, 285, 285, 287, 289, 295, 296, 296, 312, 317, 317, 318, 319, 320, 323, 336, 369, 369, 378, 385, 387, 404], "ζ = 1/2*": [27, 32, 51, 52, 54, 55, 59, 60, 63, 67, 67, 67, 71, 74, 75, 78, 83, 85, 88, 90, 92, 93, 98, 100, 100, 103, 104, 108, 108, 111, 112, 113, 115, 117, 121, 127, 128, 134, 141, 148, 149, 150, 151, 155, 158, 162, 169, 170, 170, 178, 191, 195, 197, 200, 202, 204, 206, 211, 216, 248, 255, 262, 265, 270, 275, 276, 280, 281, 285, 289, 297, 298, 299, 312, 314, 316, 321, 321, 323, 324, 335, 368, 369, 381, 384, 389, 394], "ζ = 1": [41, 41, 47, 47, 51, 51, 57, 61, 61, 68, 68, 68, 76, 77, 77, 81, 87, 89, 89, 89, 94, 94, 95, 101, 102, 105, 105, 106, 106, 110, 110, 110, 112, 112, 114, 125, 130, 131, 143, 150, 150, 152, 154, 154, 160, 166, 167, 167, 169, 169, 192, 198, 198, 200, 202, 202, 204, 209, 216, 248, 257, 263, 263, 273, 273, 278, 278, 279, 284, 288, 298, 300, 302, 312, 315, 315, 320, 322, 323, 323, 335, 367, 367, 384, 384, 387, 395]}, "(ζ, ζ, 0)": {"ζ = 0": [0, 0, 0, 53, 53, 56, 65, 65, 65, 65, 66, 67, 71, 72, 72, 82, 83, 84, 94, 95, 95, 95, 95, 97, 101, 102, 103, 104, 110, 116, 116, 119, 119, 119, 119, 122, 127, 142, 142, 147, 147, 150, 151, 152, 158, 158, 169, 171, 171, 178, 190, 196, 197, 200, 204, 204, 206, 210, 217, 250, 254, 263, 263, 266, 272, 282, 285, 285, 287, 289, 295, 296, 296, 312, 317, 317, 318, 319, 320, 323, 336, 369, 369, 378, 385, 387, 404], "ζ = 1/4*": [24, 26, 40, 51, 53, 56, 60, 62, 62, 67, 68, 70, 71, 74, 75, 78, 81, 83, 92, 92, 93, 94, 96, 99, 101, 101, 102, 106, 108, 115, 115, 115, 116, 119, 121, 125, 128, 136, 141, 146, 149, 149, 151, 153, 158, 160, 169, 171, 173, 178, 191, 195, 197, 200, 203, 204, 207, 212, 216, 249, 255, 263, 264, 266, 273, 280, 281, 285, 286, 289, 296, 297, 298, 313, 314, 316, 320, 321, 323, 323, 335, 368, 370, 380, 384, 388, 397], "ζ = 1/2": [43, 43, 47, 48, 54, 56, 58, 59, 65, 67, 69, 69, 71, 74, 77, 80, 82, 83, 85, 87, 91, 96, 97, 97, 98, 101, 103, 105, 109, 111, 112, 113, 116, 117, 124, 126, 130, 131, 142, 144, 150, 150, 152, 153, 157, 163, 167, 171, 176, 179, 192, 193, 195, 201, 201, 203, 208, 214, 216, 248, 255, 264, 265, 266, 274, 276, 278, 285, 286, 288, 296, 299, 299, 313, 313, 315, 321, 321, 324, 325, 335, 367, 372, 381, 383, 389, 389]}, "(0, 0, ζ)": {"ζ = 0": [0, 0, 0, 53, 53, 56, 65, 65, 65, 65, 66, 67, 71, 71, 77, 82, 83, 90, 94, 94, 95, 95, 95, 96, 97, 101, 102, 104, 104, 116, 116, 116, 119, 119, 120, 122, 127, 142, 142, 147, 147, 150, 150, 151, 158, 163, 169, 169, 171, 171, 190, 196, 196, 200, 204, 204, 204, 210, 220, 250, 255, 263, 263, 266, 266, 272, 285, 285, 287, 292, 296, 296, 304, 312, 317, 317, 318, 318, 323, 331, 336, 369, 369, 378, 385, 385, 387], "ζ = 1/2*": [35, 35, 50, 50, 55, 56, 56, 57, 62, 64, 64, 66, 75, 75, 75, 79, 82, 86, 87, 87, 93, 96, 96, 100, 101, 103, 104, 106, 106, 109, 115, 115, 115, 118, 120, 120, 135, 137, 137, 140, 143, 146, 159, 159, 160, 161, 167, 167, 171, 171, 196, 196, 196, 199, 201, 201, 201, 204, 222, 262, 262, 262, 264, 269, 270, 270, 277, 285, 285, 291, 296, 300, 305, 313, 313, 315, 322, 323, 323, 330, 336, 368, 368, 382, 384, 384, 390], "ζ = 1": [41, 41, 47, 47, 51, 51, 57, 61, 61, 68, 68, 68, 76, 77, 77, 81, 87, 89, 89, 89, 94, 94, 95, 101, 102, 105, 105, 106, 106, 110, 110, 110, 112, 112, 114, 125, 130, 131, 143, 150, 150, 152, 154, 154, 160, 166, 167, 167, 169, 169, 192, 198, 198, 200, 202, 202, 204, 209, 216, 248, 257, 263, 263, 273, 273, 278, 278, 279, 284, 288, 298, 300, 302, 312, 315, 315, 320, 322, 323, 323, 335, 367, 367, 384, 384, 387, 395]}}, "density_of_states": {"bin_width_cm-1": 25, "percent_of_modes": [0, 4, 12, 12, 14, 7, 9, 5, 6, 0, 7, 8, 8, 2, 2, 5, 0]}, "mean_frequency_cm-1": 181, "mean_frequency_by_element_cm-1": {"Ba": 77, "Fe": 185, "S": 220}, "debye_temperature_of_the_mean_frequency_K": 347, "widest_gap_cm-1": 31, "branch_groups": [{"branches": 50, "range_cm-1": [0, 179], "kinetic_energy_percent": {"S": 36, "Ba": 35, "Fe": 29}}, {"branches": 9, "range_cm-1": [190, 222], "kinetic_energy_percent": {"S": 78, "Fe": 18}}, {"branches": 14, "range_cm-1": [248, 305], "kinetic_energy_percent": {"S": 68, "Fe": 32}}, {"branches": 8, "range_cm-1": [312, 336], "kinetic_energy_percent": {"S": 76, "Fe": 24}}, {"branches": 2, "range_cm-1": [367, 372], "kinetic_energy_percent": {"S": 74, "Fe": 26}}, {"branches": 4, "range_cm-1": [378, 404], "kinetic_energy_percent": {"S": 72, "Fe": 28}}], "zero_point_energy_meV_per_atom": 33.6, "vibrational_free_energy_meV_per_atom": {"50 K": 33, "100 K": 29, "200 K": 9, "298 K": -21, "600 K": -156, "1000 K": -394}, "vibrational_entropy_J_per_K_mol_atoms": {"50 K": 4.4, "100 K": 12.3, "200 K": 25.0, "298 K": 33.9, "600 K": 50.6, "1000 K": 63.1}, "isochoric_heat_capacity_J_per_K_mol_atoms": {"50 K": 7.8, "100 K": 15.1, "200 K": 21.1, "298 K": 23.0, "600 K": 24.4, "1000 K": 24.8}, "isochoric_specific_heat_at_298_K_J_per_g_K": 0.382, "mean_on_site_force_constant_N_per_m": {"Ba": 57, "Fe": 144, "S": 108}, "rms_displacement_along_one_axis_at_298_K_Å": {"Ba": 0.116, "Fe": 0.103, "S": 0.11}, "rms_displacement_along_one_axis_at_0_K_Å": {"Ba": 0.043, "Fe": 0.047, "S": 0.056}, "rms_displacement_by_axis_at_298_K_Å": {"Ba": {"c": 0.123, "perpendicular to c": 0.112}, "Fe": {"c": 0.1, "perpendicular to c": 0.104}, "S": {"c": 0.11, "perpendicular to c": 0.109}}}, "ground_state": {"method": "r²SCAN", "program": "dft", "energy_above_hull_meV_per_atom": 14, "magnetic_order": "antiferromagnetic"}, "notes_on_the_results": {"notes": ["Those differ slightly, which adds to the error of any difference between the runs, and can by itself fail a check.", "The zone's boundary is listed only where a wave doubles the cell. The softest mode there has 59% of its kinetic energy on Ba, 22% on S and 19% on Fe, and moves the atoms mostly perpendicular to c. S moves furthest.", "The forces are those of its calculated antiferromagnetic order at 0 K."]}, "run_times": {"this_property": ["r²SCAN single point, 113 runs (spin-polarised): from 81 s (58 atoms, 4×4×4 k-mesh) to 8.7 min (116 atoms, 32 k-points) on 16 vCPUs (AMD EPYC), summing to 10 h.", "PBEsol+U single point (58 atoms, 8 k-points, spin-polarised): 76 s on 16 vCPUs (AMD EPYC).", "PBEsol+U search for the lowest filling of the orbitals, 2 runs (58 atoms, 2 k-points, spin-polarised, light settings): 3.0 to 6.7 min each on 16 vCPUs (AMD EPYC).", "PBEsol+U single point, 4 runs (58 atoms, spin-polarised): from 19 s (8 k-points) to 1.8 min (32 k-points) on 16 vCPUs (AMD EPYC), summing to 3.0 min.", "PBEsol+U relaxation, 4 runs (58 atoms, spin-polarised): from 91 s (16 k-points, 6 steps) to 3.3 min (3×3×3 k-mesh, 10 steps) on 16 vCPUs (AMD EPYC), summing to 8.7 min.", "PBEsol+U single point with band energies, 3 runs (58 atoms, 36 k-points, spin-polarised): from 78 s (bands at 17 k-points) to 3.0 min (bands at 77 k-points) on 16 vCPUs (AMD EPYC), summing to 6.3 min.", "PBEsol+U DFPT permittivity and Born charges with their ground state (58 atoms, 16 k-points, further k-points of its own for the field's response, spin-polarised): 57 min on 16 vCPUs (AMD EPYC).", "phonopy, phonon spectrum and thermal properties from given force constants (29 atoms): 6 s on 4 vCPUs (AMD EPYC).", "phonopy, phonon density of states from given force constants (29 atoms): 4 s on 4 vCPUs (AMD EPYC).", "phonopy, phonon dispersion from given force constants (29 atoms): 3 s on 4 vCPUs (AMD EPYC).", "Together these used 183 vCPU-hours."]}}